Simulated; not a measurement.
{"formula": "La2Pt6SiSb", "space_group": "Pmmn", "property": "electric field gradients and quadrupole couplings", "method": {"name": "r²SCAN", "program": "dft", "known_error": "These runs use's own PAW data, which differ from the ground state's."}, "notes": ["The gradients are for atoms at rest. Vzz is the tensor's principal value of largest size. A coupling is the size of eQVzz/h, for the isotope's tabulated quadrupole moment Q (Stone, IAEA, INDC(NDS)-0833, 2021). A site's number counts its element's sites in the structure's order.", "Spin–orbit coupling is left out, which can move the gradients at and beside Pt and Sb. In our tests it moved some heavy elements' by next to nothing, and Bi's in Bi₂Se₃ by over half."], "caution": "Some of these results are doubtful; see the notes after them.", "structure": {"origin_choice": 2, "cell": {"a": 5.564, "b": 8.628, "c": 8.707}, "sites": [["La", "4e", 0.25, 0.5036, 0.2327], ["Pt", "4e", 0.25, 0.0005, 0.6091], ["Pt", "4f", 0.0072, 0.25, 0.9663], ["Pt", "4f", 0.5024, 0.25, 0.5085], ["Si", "2a", 0.25, 0.25, 0.7416], ["Sb", "2b", 0.25, 0.75, 0.781]], "relaxed_in": "r²SCAN", "starting_structure": "a calculated one from the Alexandria database"}, "values": {"sites": {"La": {"Vzz_1e21_V_per_m2": -2.92, "asymmetry": 0.91, "isotope": "139La", "quadrupole_coupling_size_MHz": 14.5, "highest_NQR_line_MHz": 2.84}, "Pt1": {"Vzz_1e21_V_per_m2": -20.6, "asymmetry": 0.15, "Vzz_axis": "along b"}, "Pt2": {"Vzz_1e21_V_per_m2": 39.3, "asymmetry": 0.4, "Vzz_axis": "along b"}, "Pt3": {"Vzz_1e21_V_per_m2": 17.8, "asymmetry": 0.0, "Vzz_axis": "at 48° to its shortest bond (to Si)"}, "Si": {"Vzz_1e21_V_per_m2": -2.14, "asymmetry": 0.6}, "Sb": {"Vzz_1e21_V_per_m2": -13.0, "asymmetry": 0.73, "isotope": "121Sb", "quadrupole_coupling_size_MHz": 171, "highest_NQR_line_MHz": 47.3}}}, "ground_state": {"method": "r²SCAN", "program": "dft", "energy_above_hull_meV_per_atom": 57, "magnetic_order": "none"}, "notes_on_the_results": {"notes": ["By Löwdin's projections in the DFT code, Pt1's d orbitals hold 9.01 electrons, and dxy + dx²−y² − (dxz + dyz)/2 − dz² is +0.15, with z along the axis of Vzz; Pt2's d orbitals hold 9.08 electrons, and dxy + dx²−y² − (dxz + dyz)/2 − dz² is −0.18, with z along the axis of Vzz; Pt3's d orbitals hold 9.03 electrons, and dxy + dx²−y² − (dxz + dyz)/2 − dz² is −0.13, with z along the axis of Vzz. These counts move charge from anions to cations, so they compare only between sites with like neighbours, and to about 0.03 electron. A positive imbalance makes Vzz more positive, but uneven p orbitals, which aren't counted, often outweigh it.", "The gradient at Pt1, Pt2 and Pt3 is what is left of large parts that cancel.", "At La, Si and Sb, a coarser mesh of k-points may change the gradient by up to a quarter, or by 0.04 × 10²¹ V/m² where it is small.", "We haven't compared a gradient at Pt1, Pt2 and Pt3 with measurement, so the known error doesn't cover it.", "Where the asymmetry is near 1, Vzz's sign and axis say little."]}, "run_times": {"this_property": ["r²SCAN single point with electric field gradients (20 atoms, 480 k-points): 2.8 min on 16 vCPUs (Intel Xeon).", "r²SCAN single point with electric field gradients on a coarser k-mesh as a check (20 atoms, 192 k-points): 2.2 min on 4 vCPUs (Intel Xeon).", "r²SCAN single point (20 atoms, 192 k-points): 37 s on 16 vCPUs (Intel Xeon).", "Together these used 64 vCPU-minutes."]}}